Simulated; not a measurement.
{"formula": "Pd6B", "space_group": "Fddd", "property": "Bader charges", "method": {"name": "r²SCAN, with Bader's analysis of the density", "program": "our DFT code", "known_error": "In our tests on over 100 crystals, our DFT code's and VASP's mean charges of an element differed by 0.01 e in the median, and by about 0.3 e at most, in perchlorates, where our DFT code's match a calculation with all the electrons."}, "notes": ["A Bader charge is not an oxidation state: in a salt it's usually smaller, and in an alloy it also counts how the atoms share the space.", "Our own script averages the atoms' charges, and gives any maximum of the density on a bond between two like atoms of a non-metal or metalloid to those atoms.", "Electrons between the atoms, as in an electride, count as an atom's unless the density has a maximum there."], "values": {"mean_charges_e": {"Pd": -0.08, "B": 0.47}, "mean_basin_volumes_Å3": {"Pd": 15.5, "B": 5.3}}, "structure": {"origin_choice": 2, "cell": {"a": 5.707, "b": 8.013, "c": 17.149}, "sites": [["Pd", "16f", 0.125, 0.3811, 0.125], ["Pd", "32h", 0.1202, 0.3747, 0.7896], ["B", "8a", 0.125, 0.125, 0.125]], "relaxed_in": "r²SCAN", "starting_structure": "a calculated one from the Materials Project"}, "ground_state": {"method": "r²SCAN", "program": "our DFT code", "energy_above_hull_meV_per_atom": 0, "magnetic_order": "none"}, "run_times": {"this_property": ["Our DFT code, r²SCAN single point with Bader charges (14 atoms, 432 k-points): 18 s on 16 vCPUs (AMD EPYC)."]}}